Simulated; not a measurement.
{"reaction": "InH2(SiH3) → InH + SiH4", "what": "Reductive elimination of H–SiH3 from dihydrido(silyl)indium, in the gas", "ligands": {"SiH3": "silyl"}, "about": "Each species is calculated as one uncharged molecule in vacuum, in its lowest form found, whatever its form in a real solid, liquid or vapour. Molecules are chosen to fill series, and some have never been made.", "series": ["Reductive elimination of H–SiH3 from MH2(SiH3), in the gas", "Reductive elimination of H–X from InH2X, in the gas"], "method": {"program": "The DFT code, in Gaussian basis sets, with all electrons and scalar relativity (X2C).", "structures": "Shapes, conformers and spins were searched with the learned potential OrbMol-v2. The lowest few of each spin were then relaxed in PBE0-D3(BJ), which also gave the harmonic vibrations. That used x2c-TZVPPall on C and H, and the energies' basis on other atoms.", "energies": "Single points on those structures, each with a search for lower electronic states, in x2c-TZVPPall (quadruple zeta from K on) with added diffuse functions, and with no counterpoise correction. Open shells are unrestricted, and so is a singlet where that lowers it. Each species has the spin that is lowest in ωB97M-V, which is the main method. ωB97M(2) is a double hybrid.", "CCSD(T)": "On restricted Hartree–Fock orbitals, in x2c-TZVPPall, plus MP2's change on going to x2c-QZVPPall with added diffuse functions. Hf to Hg instead have cc-pwCVTZ-PP and cc-pwCVQZ-PP, with core potentials. The valence is correlated, with any shells just under it, and the rest is frozen. It isn't extrapolated to a complete basis.", "thermal_terms": "An ideal gas at 1 bar, of rigid rotors with PBE0-D3(BJ)'s unscaled harmonic vibrations. The entropy of modes under about 100 cm⁻¹ is damped by Grimme's formula. Only one conformer counts, so entropies and free energies of floppy molecules are rough. All the methods share these terms, and the spin–orbit shift.", "charges_and_bond_orders": "Intrinsic charges and spin populations come from the DFT code's own form of intrinsic atomic orbitals, and bond orders are Wiberg–Mayer indices in similar orbitals.", "spin_orbit_coupling": "Its shift is that of self-consistent two-component PBE0, in a triple-zeta basis with spin–orbit core potentials on heavy atoms. A light degenerate radical has its first-order lowering instead, and a free F, Cl or Br atom has its hydride's shift plus that lowering (an atom's from the DFT code's built-in PBE atom)."}, "check_against_measurements": "This reaction counts as unchecked, as the check had too few cases like it. On 16 measured enthalpies of reductive elimination (of H2, CH4, SiH4 or a halogen, mostly from groups 13 and 14), ωB97M-V is off by a mean of 11 kJ/mol (3.7%), and passes the marks that were set beforehand.", "check_of_the_search": "Of 139 random reactions that were searched again, with 2.5 times the effort and other random starts, 0 of 263 species and 2 of 32 saddles came out over 4 kJ/mol lower. The largest fall in a barrier was 41 kJ/mol (13%). The reaction enthalpies moved by a mean of 0.1 kJ/mol (0.04%). That leaves out 1 whose repeat hadn't ended.", "products_less_reactants": {"enthalpy_at_298_K_kJ_per_mol": {"ωB97M-V": 26.7, "PBE0-D3(BJ)": 34.2, "r²SCAN-D4": 34.6, "ωB97M(2)": 21.6, "CCSD(T)": 11.1}, "agreement": "The 5 values agree on its sign. They span 24 kJ/mol, or 88% of ωB97M-V's.", "its_parts_kJ_per_mol": {"ωB97M-V electronic energy": 27.3, "spin–orbit shift": 0.3, "PBE0-D3(BJ) zero-point energy": -2.6, "heating to 298 K": 1.7}, "PBE0-D3(BJ)_entropy_at_298_K_J_per_mol_K": 95, "ωB97M-V_Gibbs_energy_at_1_bar_kJ_per_mol": {"298 K": -2, "500 K": -21, "700 K": -40}, "D3(BJ)_dispersion's_part_of_PBE0's_value_kJ_per_mol": 4.7}, "barrier": {"path": "One step, in the reactant's spin, in which a hydrogen moves from the centre to the ligand, which leaves. No other mechanism was searched, and one may be faster.", "search": "It's the lowest found in 16 tries with the learned potential OrbMol-v2, refined in PBE0-D3(BJ). It was followed downhill to both sides in PBE0-D3(BJ) too.", "check_against_measurements": "This reaction counts as unchecked, as the check had too few cases like it. A check on 9 measured activation energies (of β-hydride elimination from alkyls of B, Al and Ga, and of the decay of SiH4, Si2H6 and GeH4) missed its marks, as only 5 gave a saddle in PBE0. With ωB97M-V added for such saddles, 9 of the same cases give one, and ωB97M-V is off by a mean of 10 kJ/mol (6.3%), and most on Si2H6, whose saddle lies under its products. Its changes between like molecules are 83% off, and too few are clear for a verdict.", "from_the_separate_reactants_to_the_saddle_without_tunnelling": {"enthalpy_at_298_K_kJ_per_mol": {"ωB97M-V": 144.9, "PBE0-D3(BJ)": 133.7, "r²SCAN-D4": 128.1, "ωB97M(2)": 145.8, "CCSD(T)": 135.9}, "agreement": "The 5 values agree on its sign. They span 18 kJ/mol, or 12% of ωB97M-V's.", "its_parts_kJ_per_mol": {"ωB97M-V electronic energy": 148.2, "spin–orbit shift": 0.0, "PBE0-D3(BJ) zero-point energy": -0.6, "heating to 298 K": -2.8}, "PBE0-D3(BJ)_entropy_at_298_K_J_per_mol_K": -20, "ωB97M-V_Gibbs_energy_at_1_bar_kJ_per_mol": {"298 K": 151, "500 K": 154, "700 K": 158}, "D3(BJ)_dispersion's_part_of_PBE0's_value_kJ_per_mol": -0.7}, "saddle_in_PBE0-D3(BJ)": {"imaginary_wavenumber_cm⁻¹": 496, "breaking": [{"bond": "In–H", "length_Å": 1.981, "order": 0.61}, {"bond": "In–Si", "length_Å": 2.531, "order": 0.86}], "forming": [{"bond": "Si–H", "length_Å": 1.888, "order": 0.29}], "moving_hydrogen's_intrinsic_charge_e": -0.17, "centre's_intrinsic_charge_e": 0.31, "atoms_Å": "In 0.000 0.000 0.000; H -1.764 0.403 -0.805; H 0.143 1.363 1.033; Si -1.413 -1.216 -1.711; H -0.722 -2.474 -2.155; H -2.688 -1.679 -1.103; H -1.554 -0.404 -2.946"}}, "rates": {"method": "Transition-state theory for this one path, with no tunnelling or recrossing. It's capped where the step or its reverse would outrun the collisions of hard spheres 5 Å across. It's the forward rate alone, in the high-pressure limit, so a small molecule at a reactor's pressure can be far slower, and a surface far faster. The rates aren't checked against measurements, and an error of 10 kJ/mol changes one 8-fold at 300 °C. The methods share their entropies, whose error can be tenfold too, and isn't in the spread.", "200 °C": {"log10_of_the_rate_per_s": {"ωB97M-V": -4.0, "PBE0-D3(BJ)": -2.7, "r²SCAN-D4": -2.1, "ωB97M(2)": -4.1, "CCSD(T)": -3.0}, "spread_across_methods_in_powers_of_ten": 1.9, "in_ωB97M-V": {"set_by": "the saddle", "ΔH_kJ_per_mol": 143, "log10_of_the_prefactor_of_exp(−ΔH/RT)_per_s": 11.8}}, "300 °C": {"log10_of_the_rate_per_s": {"ωB97M-V": -1.1, "PBE0-D3(BJ)": -0.1, "r²SCAN-D4": 0.4, "ωB97M(2)": -1.2, "CCSD(T)": -0.3}, "spread_across_methods_in_powers_of_ten": 1.6, "in_ωB97M-V": {"set_by": "the saddle", "ΔH_kJ_per_mol": 142, "log10_of_the_prefactor_of_exp(−ΔH/RT)_per_s": 11.8}}, "400 °C": {"log10_of_the_rate_per_s": {"ωB97M-V": 0.9, "PBE0-D3(BJ)": 1.8, "r²SCAN-D4": 2.2, "ωB97M(2)": 0.8, "CCSD(T)": 1.6}, "spread_across_methods_in_powers_of_ten": 1.4, "in_ωB97M-V": {"set_by": "the saddle", "ΔH_kJ_per_mol": 141, "log10_of_the_prefactor_of_exp(−ΔH/RT)_per_s": 11.9}}}, "species": [{"species": "InH2(SiH3)", "name": "dihydrido(silyl)indium", "formula": "H5InSi", "spin": "singlet", "starts_relaxed": {"by the learned potential": 24, "by DFT, until clearly higher": 3}, "in_PBE0-D3(BJ)": {"bonds_to_the_centre": [{"ligand": "H", "count": 2, "distances_Å": {"In–H": 1.731}, "bond_order": 0.93, "relaxed_force_constant_N_per_m": 184, "ligand's_intrinsic_charge_e": -0.18}, {"ligand": "SiH3", "count": 1, "distances_Å": {"In–Si": 2.576}, "bond_order": 0.97, "relaxed_force_constant_N_per_m": 119, "ligand's_intrinsic_charge_e": -0.12}], "angles_degrees": {"H–In–H": [118], "H–In–Si": [120, 122]}, "centre's_charge_e": {"intrinsic": 0.48, "Bader": 0.88}, "dipole_moment_D": 0.09, "highest_filled_level_eV": -7.37, "orbital_gap_eV": 5.22, "zero_point_energy_kJ_per_mol": 92.6, "entropy_at_298_K_J_per_mol_K": 317, "strongest_harmonic_infrared_bands_[cm⁻¹,km/mol]": [[609, 306], [852, 222], [1792, 521], [2188, 69], [2206, 183]], "atoms_Å": "In 0.000 0.000 0.000; H -0.956 1.439 -0.105; H 1.293 -0.034 1.149; Si -0.533 -2.030 -1.494; H 0.596 -2.993 -1.590; H -1.701 -2.763 -0.928; H -0.899 -1.613 -2.875"}}, {"species": "InH", "name": "indium monohydride", "formula": "HIn", "spin": "singlet", "spins_tried": ["singlet", "triplet"], "starts_relaxed": {"by the learned potential": 14, "by DFT, until clearly higher": 2}, "in_PBE0-D3(BJ)": {"bonds_to_the_centre": [{"ligand": "H", "count": 1, "distances_Å": {"In–H": 1.851}, "bond_order": 0.94, "relaxed_force_constant_N_per_m": 124, "ligand's_intrinsic_charge_e": -0.24}], "centre's_charge_e": {"intrinsic": 0.24, "Bader": 0.5}, "dipole_moment_D": 0.8, "highest_filled_level_eV": -5.7, "orbital_gap_eV": 3.95, "zero_point_energy_kJ_per_mol": 8.7, "entropy_at_298_K_J_per_mol_K": 208, "strongest_harmonic_infrared_bands_[cm⁻¹,km/mol]": [[1454, 933]], "atoms_Å": "In 0.000 0.000 0.000; H -0.971 0.899 1.295"}}, {"species": "SiH4", "name": "silane", "formula": "H4Si", "smiles": "[SiH4]", "spin": "singlet"}], "run_times": ["search over shapes, conformers and spins, with the learned potential OrbMol-v2, 3 runs (2 to 7 atoms): 8 to 18 s each on 4 vCPUs (AMD EPYC).", "PBE0-D3(BJ) relaxations and vibrations, in the DFT code, 3 runs (2 to 7 atoms): 10 to 136 s each on 4 vCPUs (AMD EPYC).", "single points in four functionals, with PBE0's charges and bond orders, in the DFT code, 4 runs (2 to 7 atoms): 12 to 79 s each on 4 vCPUs (AMD EPYC).", "PBE0 single points without and with spin–orbit coupling, in the DFT code, 4 runs (2 to 7 atoms): 2 to 12 s each on 4 vCPUs (AMD EPYC).", "CCSD(T) in a triple-zeta basis, and MP2 in a quadruple-zeta one, in the DFT code, 2 runs (7 atoms): 14 to 17 s each on 8 vCPUs (AMD EPYC).", "CCSD(T) in a triple-zeta basis, and MP2 in a quadruple-zeta one, in the DFT code, 2 runs (2 to 5 atoms): 5 to 6 s each on 4 vCPUs (AMD EPYC).", "search for the saddle point, with the learned potential OrbMol-v2 (7 atoms): 73 s on 4 vCPUs (AMD EPYC).", "PBE0-D3(BJ) saddle search and vibrations, in the DFT code (7 atoms): 124 s on 4 vCPUs (AMD EPYC)."]}